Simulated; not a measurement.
{"formula": "U4Ru7As6", "space_group": "Im-3m", "property": "magnetic ground state among collinear orders", "method": {"name": "r²SCAN", "program": "dft", "known_error": "On compounds of Ce, Yb and the actinides in our tests, it told rightly whether a magnet has a net moment or is an antiferromagnet in 29 of 41, and gave moments to 30 of 43 that have no magnetic order. Its competing phases and elements may have used any of our builds. Put on one zero, their energies agreed within 0.13 meV per atom in nine of ten, but about one magnetic run in fifty ended in another state."}, "notes": ["The moments are spins alone, and a site's is that within a sphere whose radius is about 0.4 of its atom's shortest bond.", "The values with spin–orbit coupling rest on a further run, with no atom moved and the spins started along c. All the others leave it out. A small change in an actinide's spin doesn't show that the coupling matters little.", "A partly filled 5f shell has several states in r²SCAN, and a calculation can end in one that is up to 0.1 eV per atom above the lowest, with another gap and another ranking of the magnetic orders. In our tests, r²SCAN's volumes for metals with moments on uranium ran from 4% too small to 7% too large.", "The moments on uranium are the spins alone, without the orbital moment, which opposes the spin and is usually as large or larger. The real moments on uranium, and their order, may be quite different, and in many such metals they vanish.", "DFT can miss strong correlation in the 5f bands of uranium, so the real states at the Fermi level may be quite different.", "r²SCAN can give a metal moments that are too large, or that the real one lacks, and can choose the wrong order."], "caution": "Some of these results are doubtful; see the notes after them.", "structure": {"cell": {"a": 8.349}, "sites": [["U", "8c", 0.25, 0.25, 0.25], ["Ru", "2a", 0, 0, 0], ["Ru", "12d", 0.25, 0, 0.5], ["As", "12e", 0.3132, 0, 0]], "relaxed_in": "r²SCAN", "starting_structure": "a measured one from the Crystallography Open Database"}, "values": {"magnetic_order": "antiferromagnetic", "kind_of_order_is_decided_in_this_method": true, "net_moment_μB_per_formula_unit": 0.0, "site_moments_μB": {"U": [1.93, -1.93]}, "with_spin_orbit": {"sizes_of_spin_moments_μB": {"U": 1.75}}, "without_it_on_the_same_k_points": {"sizes_of_spin_moments_μB": {"U": 1.93}}, "list_of_orders": [{"order": "the ground state's order (spins opposed in all of the U–U pairs at 4.17 Å and none of the other U–U pairs at 5.90 Å)", "energy_meV_per_magnetic_atom": -6.4}, {"order": "parallel spins", "energy_meV_per_magnetic_atom": 0}, {"order": "spins opposed in 1/6 of the U–U pairs at 4.17 Å and 1/3 of the other U–U pairs at 5.90 Å", "energy_meV_per_magnetic_atom": 17.3}]}, "ground_state": {"method": "r²SCAN", "program": "dft", "energy_above_hull_meV_per_atom": 0}, "notes_on_the_results": {"notes": ["By their coarse meshes of k-points, the list's energies can be several meV off.", "Spins are opposed in all of the U–U pairs at 4.17 Å and in none at 5.90 Å. The spins form alternating (111) layers, 2.4 Å apart.", "This is the lowest state found from nine collinear starts. The list's distances and energies, per U, are from rougher runs with fewer k-points, on the structure relaxed from parallel spins. With the full k-points, and relaxed only where that promised a gain, this state lies 6.1 meV per U below parallel spins. Relaxing this order promised next to no gain, so its structure is the one to which the parallel start relaxed. The list leaves out further states, from +25 up.", "Spin–orbit coupling takes the ground state's density of states at the Fermi level from 0.45 to 0.59 per eV per atom."]}}